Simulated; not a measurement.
{"formula": "Nb6Co16Si7", "space_group": "Fm-3m", "property": "surface energy and work function", "of": {"face": "(1 1 1)", "terminations": ["3 Si, with Co at 0.93 Å beneath it as cut", "Co, with 3 Co at 0.17 Å beneath it as cut"]}, "method": {"name": "r²SCAN on a slab", "program": "dft", "known_error": "In our r²SCAN tests on four faces of Fe and Ni, work functions were 0.25 to 1.0 eV too low, and Fe's mean surface energy matched measurement; other magnets' are untested."}, "notes": ["The slab was started in the crystal's magnetic order, and no other was tried at the face.", "The surface stress is rough: in our test on one face of a metal, it went from 0.8 to 1.9 N/m with the mesh and the thickness.", "The moments are sizes, for each element's outermost atoms, however deep those lie. Each is within a sphere whose radius is about 0.4 of its atom's shortest bond, so a change in that bond at the face changes the value by that alone.", "The slab's two sides differ, so its energy and stress are their means, and any pair of numbers is in the order of the terminations.", "The slab is bare and stoichiometric. A learned potential (PET-OMat) chose its cut and starting positions, from which r²SCAN relaxed it, with its middle held. A reconstruction may have been missed, and no other thickness was tried.", "The remaining notes are on the crystal's structure and ground state.", "r²SCAN can give a metal moments that are too large, or that the real one lacks, and can choose the wrong order."], "values": {"mean_surface_energy_J_per_m2": 2.68, "work_function_eV": [4.7, 4.41], "mean_tensile_surface_stress_averaged_over_directions_N_per_m": 2.0, "outer_atoms_move_out_from_slab_middle_A": [{"Si": -0.17}, {"Co": 0.09}], "moment_within_spheres_of_topmost_atoms_μB": [{"Co": 0.51}, {"Co": 1.66}], "their_moment_within_spheres_in_the_crystal_μB": [{"Co": 0.94}, {"Co": 0.94}]}, "structure": {"cell": {"a": 11.165}, "sites": [["Nb", "24e", 0.2952, 0, 0], ["Co", "32f", 0.1185, 0.1185, 0.1185], ["Co", "32f", 0.3289, 0.3289, 0.3289], ["Si", "4a", 0, 0, 0], ["Si", "24d", 0, 0.25, 0.25]], "relaxed_in": "r²SCAN", "starting_structure": "a calculated one from the Materials Project", "slab": {"atoms": 58, "thickness_A": 12.9, "surface_cell": {"a": 7.89, "b": 7.89, "gamma": 120.0}}}, "ground_state": {"method": "r²SCAN", "program": "dft", "energy_above_hull_meV_per_atom": 0, "magnetic_order": "antiferromagnetic"}, "notes_on_the_results": {"notes": ["The cut breaks 22.2 Co–Si (2.28 to 2.46 Å), 11.1 Co–Co (2.49 Å), 11.1 Nb–Co (2.73 Å), 11.1 Nb–Nb (3.23 Å) and 11.1 Nb–Si (2.84 Å) bonds per nm², for the two new faces together.", "Another cut of this face gives 2.8 J/m², as the mean of its two sides."]}, "run_times": {"this_property": ["The learned potential PET-OMat, first guess at the structure, which DFT may not use (29 atoms): 9 s on 4 vCPUs (AMD EPYC).", "The learned potential PET-OMat, screening and relaxations of candidate slabs, 3 runs (at most 96 atoms): from 43 s (1 face) to 1.8 min (3 faces) on 16 vCPUs, summing to 4.0 min.", "r²SCAN relaxation in a fixed cell, 6 runs (spin-polarised, cell with vacuum): from 3.2 min (58 atoms, 25 k-points, 6 steps) to 19 min (87 atoms, 20 k-points, 8 steps) on 16 vCPUs (AMD EPYC), summing to 39 min.", "r²SCAN single point, 9 runs (spin-polarised): from 2.1 min (58 atoms, 49 k-points, cell with vacuum) to 6.3 min (87 atoms, 35 k-points, cell with vacuum) on 16 vCPUs (AMD EPYC), summing to 35 min.", "Together these used 21 vCPU-hours.", "These runs were for 6 cuts of its faces together."]}}